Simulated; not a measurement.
{"formula": "AgCdAlF6", "space_group": "P-31c", "property": "relaxed structure and formation energy", "method": {"name": "r²SCAN", "program": "dft", "known_error": "On oxides and halides in our tests, it missed measured formation enthalpies by 0.07 eV per atom and volumes by 1% on average. Its competing phases and elements may have used any of our builds. Put on one zero, their energies agreed within 0.13 meV per atom in nine of ten, but about one magnetic run in fifty ended in another state."}, "notes": ["A learned potential took the relaxation's first steps, and DFT finished it. No distortion of lower symmetry was looked for, except any that an order of spins or orbitals brings, so the crystal may be unstable against one.", "The hull is built from a list of measured and predicted phases of these elements, in the same method. Most of those were relaxed by a learned potential and then loosely by DFT, which in a few left the potential's cell as it was.", "In our tests the cohesive energies of 22 transition metals missed by 0.4 eV per atom on average, and a compound carries its elements' errors in proportion.", "The formation energy is relative to fcc Ag, hcp Cd, fcc Al and F₂ molecules.", "Our list of phases has no other structure of this formula, so none was compared.", "r²SCAN puts Cu's and Ag's filled d levels too high, so such a compound's gap is typically 1 to 2 eV too narrow, and can close."], "structure": {"cell": {"a": 5.52, "c": 9.437}, "sites": [["Ag", "2b", 0, 0, 0], ["Cd", "2c", "1/3", "2/3", 0.25], ["Al", "2d", "2/3", "1/3", 0.25], ["F", "12i", 0.0563, 0.4009, 0.6416]], "relaxed_in": "r²SCAN", "before_relaxation": {"source": "a calculated one from the Alexandria database", "space_group": "P-31c", "cell": {"a": 5.598, "c": 9.784}, "sites": [["Ag", "2b", 0, 0, 0], ["Cd", "2c", "1/3", "2/3", 0.25], ["Al", "2d", "2/3", "1/3", 0.25], ["F", "12i", 0.0569, 0.4008, 0.6439]]}}, "values": {"formation_energy_eV_per_atom": -2.772, "energy_above_hull_meV_per_atom": 51, "cohesive_energy_eV_per_atom": 4.19, "band_gap_eV": 2.48, "gap_is_direct": true, "least_direct_gap_eV": 2.48, "density_g_per_cm3": 4.82, "volume_Å3_per_atom": 13.84, "magnetic_order": "none", "dimensions_of_bonding": 3, "is_polar": false, "nearest_neighbours_Å": {"Al–F": 1.82, "Cd–F": 2.24, "Ag–F": 2.47}, "neighbours": {"Ag": "6 F at 2.47 Å [AgF₆ octahedron, angles 87 to 93°]", "Cd": "6 F at 2.24 Å", "Al": "6 F at 1.82 Å [AlF₆ octahedron]", "F": "1 Al at 1.82 Å, 1 Cd at 2.24 Å and 1 Ag at 2.47 Å"}, "shortest_distances_of_other_pairs_Å": {"Cd–Al": 3.19, "Ag–Cd": 3.97, "Ag–Al": 3.97}, "lowest_mixture_of_other_formulas": [{"formula": "Ag2AlF5", "space_group": "Immm", "share_of_atoms": 0.444, "formation_energy_eV_per_atom": -2.545, "structure_is_from": "Alexandria"}, {"formula": "CdF2", "space_group": "Fm-3m", "share_of_atoms": 0.333, "formation_energy_eV_per_atom": -2.495, "structure_is_from": "the Materials Project"}, {"formula": "AlF3", "space_group": "R-3c", "share_of_atoms": 0.222, "formation_energy_eV_per_atom": -3.87, "structure_is_from": "the Materials Project"}], "energy_above_that_mixture_meV_per_atom": 51}, "notes_on_the_results": {"notes": ["Through its 6 F, Ag shares corners with 6 Cd and 6 Al. Through its 6 F, Cd shares edges with 3 Al, and corners with 6 Ag. Through its 6 F, Al shares edges with 3 Cd, and corners with 6 Ag.", "No moments survive from a start with parallel spins.", "The band gap is direct, at Γ. The valence bands are as high at a point near k = (0.5, −0.25, 0.46), to within 0.01 eV. Here k is in the reciprocal axes of the conventional cell."]}, "run_times": {"relaxation_and_ground_state": ["The learned potential PET-MAD, first guess at the structure, which DFT may not use (18 atoms): 12 s on 4 vCPUs (Intel Xeon).", "r²SCAN single point, 2 runs (18 atoms): 15 s (48 k-points, spin-polarised) and 20 s (196 k-points) on 4 vCPUs (Intel Xeon).", "r²SCAN relaxation (18 atoms, 48 k-points, 7 steps): 20 s on 4 vCPUs (Intel Xeon).", "r²SCAN single point with band energies (18 atoms, 48 k-points, bands at 52 k-points): 8 s on 16 vCPUs (Intel Xeon).", "r²SCAN single point with band energies (18 atoms, 48 k-points, bands at 33 k-points): 18 s on 4 vCPUs (Intel Xeon).", "Together these used 7.8 vCPU-minutes."]}}